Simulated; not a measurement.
{"title": "Infrared bands before and after a step. SiH₄(g) → SiH₃* + H*, at the two atoms of one dimer (bare Si and bare Si) on Si₀.₅Ge₀.₅(001)-2×1", "sort": "dissociative adsorption", "process": "epitaxy on Si₀.₅Ge₀.₅ from the vapour, or its doping, pretreatment or contamination", "equation": "SiH₄(g) → SiH₃* + H*", "surface": "Si₀.₅Ge₀.₅(001)-2×1: rows of dimers, eight to a cell. It is clean. The site is the two atoms of one dimer (Si and Si), which are bare. In the equation, * marks a group on the surface.", "molecules": ["silane"], "series": [{"series": "dissociative adsorption, as the crystal changes (reaction: SiH₄(g) → SiH₃* + H*; face: (001)-2×1; cover of the other sites: none; site: the two atoms of one dimer)", "what_changes": "the crystal", "here": "Si₀.₅Ge₀.₅, at the two atoms of one dimer (bare Si and bare Si)"}, {"series": "dissociative adsorption, as the strain changes (reaction: SiH₄(g) → SiH₃* + H*; crystal: Si₀.₅Ge₀.₅; face: (001)-2×1; cover of the other sites: none; at the two atoms of one dimer (bare Si and bare Si))", "what_changes": "the strain", "here": "none"}, {"series": "dissociative adsorption, as the reaction changes (crystal: Si₀.₅Ge₀.₅; face: (001)-2×1; cover of the other sites: none; at the two atoms of one dimer (bare Si and bare Si))", "what_changes": "the reaction", "here": "SiH₄(g) → SiH₃* + H*"}], "method": {"structures": "The slab has 7 atomic layers, and was built at the weighted mean of the r²SCAN+rVV10 lattice constants of Si and Ge. Its atoms are in one fixed random arrangement, apart from the site's, and other arrangements would give other values. Its lowest two layers are held, as is the underside's ending of H. The top's reconstruction and cover were chosen, and weren't tested against others. A learned potential (or in a few steps a rule) proposed the step's product, and r²SCAN+rVV10 in our DFT code relaxed it and the surface before the step. Lower forms may exist. The periodic cell is 15.69 by 15.69 Å at 90°, with about 10 Å of vacuum along z. For this record each method relaxed all but the 64 held atoms again, in that same cell, by our quasi-Newton optimiser on VASP's forces, to 0.015 eV/Å unless a doubt says otherwise.", "dft": "Plane-wave PAW DFT in VASP 6.6.1, with a cutoff of 520 eV, the single k-point (0.25, 0.25), Gaussian smearing of 0.02 eV, a dipole correction, and no spin unless a note says so. The slab's Ge has no semicore shells, but for some or all of the atoms that move. A value is r²SCAN+rVV10's unless it names another method.", "vibrations": "Each method's force constants are from central differences of its forces, at ±0.03 Å, or ±0.015 Å for an H on C, N, O, F or another H. Only the atoms whose positions are listed move: the added and the reacting groups, some other groups whose bond to H the step stretches, shortens or turns, and some of the atoms that hold them. The others are held in place, and atoms that a translation of the slab relates share their constants.", "bands": "A band gathers nearby modes with one assignment, and gives their summed intensity and their mean wavenumber, weighted by the intensities of r²SCAN+rVV10's modes. Another method's modes, and those with every moving H replaced by D, are matched by overlap, and left out where that is poor. Modes under 300 cm⁻¹ aren't given, nor the slab's own, nor most that are dark because like groups move out of phase. A band's coupling is the kinetic energy that the held neighbours would have as free masses, as a share of its own. It's stated from 4%, where the band is less sure, and the band is left out from 8%, or from 30% for a ligand's own motion. Some that are given still lie among the slab's own phonons, and would mix with them.", "assignments": "Our code makes the assignments, by each bond's share of the potential energy and the bends' kinetic energies. Shares are rough for bends, and for bonds in a ring or a bridge, so a name with a share under half is unsure too. “On” lists a group's bonded neighbours, and a dash says nothing of a bond's order. Symmetric and antisymmetric compare a bridge's bonds to like atoms, and otherwise the like bonds of the atom that is named first. A force constant is the Cartesian one between the bond's two atoms, along the bond, and not a valence one.", "intensities": "An intensity is the usual double-harmonic one, per mole of cells, for only the named directions of the field. The normal one is from the slope of the whole cell's dipole, so it includes the slab's screening, and is that for a field in the vacuum. That slope is found from the forces in fields of ±0.1 V/Å. The in-plane one sums both directions, from PBEsol's Born charges by perturbation theory, with no dipole correction. These are rough on so few k-points, and what their sum misses zero by is taken off the slab's own heavy atoms. ", "anharmonicity": "“With anharmonicity” is an estimate for stretches of H, which takes each bond as a Morse oscillator whose exponent is from DFT's forces at ±0.06 Å, with one exponent for all of a carbon's H. It's rough for hydrogen-bonded groups."}, "known_errors": ["Against 31 measured bands of groups on semiconductors, r²SCAN+rVV10's wavenumbers (with anharmonicity for stretches of H, and otherwise harmonic) are a median 0.6% off, or 12 cm⁻¹, with 12 too high. 30 are within 6%, and the worst is 7% off. Of 23 differences of 20 cm⁻¹ or more between like bands, 23 have the right sign, and their median error is 30%. That passed our marks, which were a median of 2.5%, nine in ten within 6%, four signs in five, and differences to 50%.", "Intensities weren't checked on surfaces. In 21 measured bands of 8 small gases, r²SCAN+rVV10's are a median 18% off, and lie between 0.7 and 1.6 times the measured ones, which are themselves unsure by 10 to 20%.", "On 10 structures, letting one more shell of atoms move moved the bands above 1200 cm⁻¹ by a median of under 0.1% (at most 0.9%), and moved or split the lower ones by a median 0.7% (at most 7.4%). The former's intensities of over 10 km/mol changed by a median of under 1% (at most 87%).", "On 10 structures, a cutoff of 800 eV with finer grids (or on a metal a finer k-mesh and semicore shells) moved the bands above 1200 cm⁻¹ by a median 0.4% (at most 0.9%), and moved or split the lower ones by a median 0.2% (at most 2.1%). The former's intensities of over 10 km/mol changed by a median 3% (at most 25%).", "Wavenumbers are unscaled, and are for this one structure at rest, with its periodic images moving in phase. Overtones, Fermi resonances, line widths, temperature, other conformers and sites, and coupling to groups that are held are all left out."], "after_the_step": {"moving_atoms": "Si₃H₄", "modes_given": "12 of 21", "bands": [{"assignment": "antisymmetric Si–H stretch of SiH₃ on Si", "at": "Si145", "modes": 1, "harmonic_per_cm": {"r²SCAN+rVV10": 2214, "rev-vdW-DF2": 2143, "PBEsol": 2150}, "with_anharmonicity_per_cm": 2137, "harmonic_with_D_per_cm": 1600, "normal_intensity_km_per_mol": {"r²SCAN+rVV10": 1.7, "rev-vdW-DF2": 1.9, "PBEsol": 1.4}, "in_plane_intensity_km_per_mol": {"PBEsol": 96}, "bond_Å": {"r²SCAN+rVV10": 1.485, "rev-vdW-DF2": 1.497, "PBEsol": 1.499}, "force_constant_eV_per_Å2": 16.7}, {"assignment": "Si–H stretch of SiH₃ on Si", "at": "Si145", "modes": 1, "harmonic_per_cm": {"r²SCAN+rVV10": 2206, "rev-vdW-DF2": 2134, "PBEsol": 2144}, "with_anharmonicity_per_cm": 2129, "harmonic_with_D_per_cm": 1593, "normal_intensity_km_per_mol": {"r²SCAN+rVV10": 19, "rev-vdW-DF2": 20, "PBEsol": 9.0}, "in_plane_intensity_km_per_mol": {"PBEsol": 74}, "bond_Å": {"r²SCAN+rVV10": 1.486, "rev-vdW-DF2": 1.498, "PBEsol": 1.5}, "force_constant_eV_per_Å2": 16.6}, {"assignment": "symmetric Si–H stretch of SiH₃ on Si", "at": "Si145", "modes": 1, "harmonic_per_cm": {"r²SCAN+rVV10": 2191, "rev-vdW-DF2": 2117, "PBEsol": 2128}, "with_anharmonicity_per_cm": 2113, "harmonic_with_D_per_cm": 1560, "normal_intensity_km_per_mol": {"r²SCAN+rVV10": 9.4, "rev-vdW-DF2": 9.3, "PBEsol": 15}, "in_plane_intensity_km_per_mol": {"PBEsol": 56}, "bond_Å": {"r²SCAN+rVV10": 1.487, "rev-vdW-DF2": 1.499, "PBEsol": 1.501}, "force_constant_eV_per_Å2": 16.5}, {"assignment": "Si–H stretch of SiH on two Ge and Si", "at": "Si12", "modes": 1, "harmonic_per_cm": {"r²SCAN+rVV10": 2154, "rev-vdW-DF2": 2069, "PBEsol": 2084}, "with_anharmonicity_per_cm": 2074, "harmonic_with_D_per_cm": 1550, "normal_intensity_km_per_mol": {"r²SCAN+rVV10": 12, "rev-vdW-DF2": 12, "PBEsol": 9.7}, "in_plane_intensity_km_per_mol": {"PBEsol": 14}, "bond_Å": {"r²SCAN+rVV10": 1.493, "rev-vdW-DF2": 1.507, "PBEsol": 1.508}, "force_constant_eV_per_Å2": 16.1}, {"assignment": "antisymmetric deformation of SiH₃ on Si", "at": "Si145", "modes": 2, "harmonic_per_cm": {"r²SCAN+rVV10": 934, "rev-vdW-DF2": 903, "PBEsol": 886}, "harmonic_with_D_per_cm": 670, "normal_intensity_km_per_mol": {"r²SCAN+rVV10": 3.6, "rev-vdW-DF2": 3.4, "PBEsol": 2.2}, "in_plane_intensity_km_per_mol": {"PBEsol": 110}}, {"assignment": "umbrella of SiH₃ on Si", "at": "Si145", "modes": 1, "harmonic_per_cm": {"r²SCAN+rVV10": 858, "rev-vdW-DF2": 830, "PBEsol": 805}, "harmonic_with_D_per_cm": 639, "normal_intensity_km_per_mol": {"r²SCAN+rVV10": 120, "rev-vdW-DF2": 110, "PBEsol": 110}, "in_plane_intensity_km_per_mol": {"PBEsol": 170}}, {"assignment": "bend of SiH on two Ge and Si", "at": "Si12", "modes": 2, "harmonic_per_cm": {"r²SCAN+rVV10": 612, "rev-vdW-DF2": 580, "PBEsol": 574}, "harmonic_with_D_per_cm": 460, "normal_intensity_km_per_mol": {"r²SCAN+rVV10": 0.4, "rev-vdW-DF2": 0.3, "PBEsol": 0.2}, "in_plane_intensity_km_per_mol": {"PBEsol": 710}}, {"assignment": "rock of SiH₃ on Si", "at": "Si145", "mixed_with": "motion of the slab's own bonds (16%)", "modes": 2, "harmonic_per_cm": {"r²SCAN+rVV10": 517, "rev-vdW-DF2": 496, "PBEsol": 485}, "range_per_cm": [517, 523], "harmonic_with_D_per_cm": 409, "normal_intensity_km_per_mol": {"r²SCAN+rVV10": 1.2, "rev-vdW-DF2": 1.4, "PBEsol": 1.0}, "in_plane_intensity_km_per_mol": {"PBEsol": 60}}, {"assignment": "Si–Si stretch of SiH₃ on Si", "at": "Si145", "share_percent": 75, "mixed_with": "motion of the slab's own bonds (23%)", "modes": 1, "harmonic_per_cm": {"r²SCAN+rVV10": 466, "rev-vdW-DF2": 450, "PBEsol": 451}, "normal_intensity_km_per_mol": {"r²SCAN+rVV10": 0.2, "rev-vdW-DF2": 0.3, "PBEsol": 0.4}, "in_plane_intensity_km_per_mol": {"PBEsol": 0.5}, "bond_Å": {"r²SCAN+rVV10": 2.332, "rev-vdW-DF2": 2.343, "PBEsol": 2.336}, "force_constant_eV_per_Å2": 9.2}], "agreement": "rev-vdW-DF2's wavenumbers lie a mean 3.7% below r²SCAN+rVV10's, and it agrees on the order of 8 of 8 pairs of bands 20 to 200 cm⁻¹ apart. PBEsol's wavenumbers lie a mean 4.3% below r²SCAN+rVV10's, and it agrees on the order of 8 of 8 pairs of bands 20 to 200 cm⁻¹ apart.", "positions_Å": "Si11 8.69 7.95 13.94; Si12 11.09 7.90 13.92; Si145 7.71 8.06 16.05; H146 11.58 7.97 15.32; H147 8.06 6.86 16.85; H148 8.16 9.28 16.76; H149 6.23 8.11 15.89"}, "difference_spectrum": {"about": "r²SCAN+rVV10's harmonic spectrum of the moving groups alone, after the step less before, for a field along the normal, with Gaussian lines 20 cm⁻¹ wide at half height. These are its largest peaks above 1000 cm⁻¹ that come from the bands given, each as the km/mol of one line of the same height. A band that only shifts makes a loss beside a gain, though one of the two can be too low or too weak to be listed. Gases aren't included. Nor are any groups that were held, whose intensities can change by as much or more, as an adsorbate screens or turns them.", "peaks": [{"per_cm": 2204, "gain": 22, "mostly": "Si–H stretch of SiH₃ on Si"}, {"per_cm": 2154, "gain": 12, "mostly": "Si–H stretch of SiH on two Ge and Si"}]}, "notes": ["No bands were calculated before the step, where the reacting site has only bare atoms."], "run_times": ["r²SCAN+rVV10 relaxation in VASP, after a rough warm-up in PBEsol (149 atoms): 1,196 s on 32 vCPUs (AMD EPYC).", "r²SCAN+rVV10 force constants and dipole derivatives by finite differences in VASP, after a rough warm-up in PBEsol, 2 runs (149 atoms): 5,042 to 9,787 s each on 32 vCPUs (AMD EPYC, Intel Xeon).", "r²SCAN+rVV10 forces in two fields along the normal in VASP, after a rough warm-up in PBEsol (149 atoms): 1,250 s on 32 vCPUs (AMD EPYC).", "rev-vdW-DF2 relaxation in VASP, after a rough warm-up in PBEsol (149 atoms): 1,852 s on 16 vCPUs (AMD EPYC).", "rev-vdW-DF2 force constants and dipole derivatives by finite differences in VASP, after a rough warm-up in PBEsol (149 atoms): 13,670 s on 16 vCPUs (AMD EPYC).", "rev-vdW-DF2 forces in two fields along the normal in VASP, after a rough warm-up in PBEsol (149 atoms): 1,146 s on 16 vCPUs (AMD EPYC).", "PBEsol relaxation in VASP, after a rough warm-up in PBEsol (149 atoms): 1,164 s on 16 vCPUs (Intel Xeon).", "PBEsol force constants and dipole derivatives by finite differences in VASP, after a rough warm-up in PBEsol (149 atoms): 7,601 s on 16 vCPUs (AMD EPYC).", "PBEsol Born charges by perturbation theory in VASP, after a rough warm-up in PBEsol (149 atoms): 2,704 s on 16 vCPUs (AMD EPYC).", "PBEsol forces in two fields along the normal in VASP, after a rough warm-up in PBEsol (149 atoms): 588 s on 16 vCPUs (AMD EPYC)."]}